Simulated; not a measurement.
{"material": "amorphous SiO₂/largely crystalline HfO₂ with an oxide layer of 75% La and 25% Hg", "family": "dipole layers between amorphous silica and largely crystalline hafnia", "design": {"dopant": "La", "codopant": "Hg", "share": 25}, "added_cations_1e14_per_cm2": {"Hg": 1.81, "La": 5.44}, "method": "Learned potentials made this structure. NEP89 quenched the two films, and PET-MAD relaxed them, and then, with every mass set to 25 u, melted the middle of the stack at 5000 K, held it at 3200 K for 4.5 ps, cooled it to 1400 K in 9 ps and then to 100 K, and relaxed it. r²SCAN at 500 eV (PAW, Γ point, dipole correction) then relaxed it for up to 12 steps, towards 0.12 eV/Å. Atoms tagged 0 stayed where the potentials put them, and those tagged 2 moved as one body. The undoped stacks' and crystalline oxides' values were calculated beforehand in the DFT code, with the same PAW files. A threshold shift is the vacuum step of a blank, which is the same stack with a layer of HfO₂, less this stack's.", "check_against_measurements": "This method missed its check: for six elements, differences between mean shifts were 0.32 V off, where 0.25 was allowed and predicting no change gives 0.44. That supports a large change's direction, and not its size. The other quantities are unchecked. No measured shift was compared for Hg.", "limits": "There is no silicon channel, gate metal or fixed charge, and the layer was put at the interface by hand. The potentials have no explicit long-range electrostatics. PET-MAD's energies favour large dipoles more than r²SCAN's do, so it probably exaggerates differences between layers. The slab's free faces can set its gap. The melt's height is fixed by an assumed volume for each oxide, which the added thickness mostly repeats.", "note": "This is one small glass. Its step scatters from glass to glass by 0.6 to 1.2 V, depending on the layer, so only the mean of many is a prediction. A state's shares are as the DFT code divides it among the atoms, and another division would give other shares.", "zero_of_the_shifts": "The blank only adds HfO₂ to HfO₂, which should shift nothing, yet its vacuum step lies 0.26 ± 0.05 V from that of the stack with no layer, for an unknown cause. So the zero of these shifts is unsure by about that much, and those from the blank were mostly more negative than the measured ones.", "threshold_shift_of_all_cells_V": {"mean": -0.756, "standard_error": 0.068, "cells": 102, "mean_from_the_stack_with_no_layer": -0.483}, "r2SCAN": {"vacuum_step_hafnia_less_silica_eV": 0.23, "slab_gap_eV": 1.753, "highest_filled_state_shares": {"Si": 0.0, "O": 0.93, "Hf": 0.04, "La": 0.02, "Hg": 0.01}, "lowest_empty_state_shares": {"Si": 0.0, "O": 0.46, "Hf": 0.03, "La": 0.04, "Hg": 0.47}, "threshold_shift_V": -1.649, "largest_force_left_eV_per_angstrom": 1.045, "dopants": {"Hg": {"effective_coordination_number": 2.57, "oxygen_bond_angstrom": 2.098, "share_of_its_oxygens_on_Si": 0.0, "share_of_its_oxygens_on_Hf": 0.6}, "La": {"effective_coordination_number": 5.11, "oxygen_bond_angstrom": 2.392, "share_of_its_oxygens_on_Si": 0.25, "share_of_its_oxygens_on_Hf": 0.75}}, "Si_O_Si_bridges": 45, "oxygens_on_one_Si": 6, "O_O_bonds": 0}, "structure_from_the_learned_potentials": {"cell_angstrom": [10.5, 10.5, 29.0], "elements": "Si O O Si Si Si Si O O Si Si O Si O O O O O O Si O O Si O O O O Si O Si O Si O O O O O O Si O O O Si O Si O Si Si O Si O Si Si O O Si O O O O O O O Si O Si O O O O O O O O O Hf Hf Hf O O O Hf O Hf O Hf O Hf Hf Hf O O O Hf O O Hf Hf O O Hf Hf O O O Hf O O Hf O O Hf O O O O O Hf Hf O O Hf O O Hf O O Hf Hf O O O O O O O O O O O Hf O O O O La La Hg O O La La O O O O O Hg O O La O La", "tags": "0001100000110101011101100110010111110111010011111000110111100100101010101212122222122221221121121121212111221112112121221122122221112112112111221111111111111111111", "positions_angstrom": [[0.76, 0.581, 5.742], [4.452, 4.374, 7.907], [8.65, 3.185, 6.63], [4.11, 3.486, 11.839], [9.754, 4.782, 10.386], [4.683, 7.5, 6.441], [5.706, 1.906, 5.834], [0.191, 9.733, 6.448], [2.17, 0.05, 5.089], [8.631, 1.666, 6.041], [6.169, 7.094, 10.394], [4.58, 6.989, 10.116], [9.533, 9.768, 7.591], [6.86, 10.099, 19.017], [4.379, 6.017, 5.828], [0.565, 4.141, 11.164], [1.183, 1.844, 6.667], [1.677, 0.312, 10.9], [8.371, 4.368, 11.182], [8.363, 0.029, 12.656], [5.341, 3.475, 5.569], [5.83, 10.372, 9.269], [7.026, 4.646, 12.109], [3.704, 10.429, 7.344], [3.813, 7.754, 7.797], [4.357, 10.151, 11.372], [10.142, 6.384, 10.299], [9.352, 4.511, 7.234], [2.787, 3.875, 5.931], [1.41, 4.734, 12.487], [4.206, 8.718, 5.45], [6.949, 4.26, 15.178], [10.241, 9.949, 9.09], [7.446, 4.805, 13.639], [8.196, 9.028, 13.147], [6.977, 0.439, 11.761], [7.197, 1.58, 5.291], [6.467, 8.55, 10.967], [3.244, 4.297, 8.961], [6.481, 6.064, 11.566], [8.646, 0.603, 7.284], [3.938, 3.894, 10.306], [1.56, 3.396, 6.878], [2.054, 3.38, 8.423], [3.275, 7.157, 9.202], [3.041, 4.414, 12.633], [0.855, 7.263, 10.948], [3.248, 0.766, 10.927], [2.057, 7.888, 9.983], [7.62, 7.162, 7.59], [9.89, 1.242, 5.048], [4.726, 0.668, 8.374], [5.934, 10.057, 10.888], [3.452, 1.984, 11.995], [8.622, 8.436, 7.586], [0.185, 10.1, 10.665], [7.082, 6.805, 9.079], [3.701, 1.3, 9.461], [5.714, 3.622, 12.085], [9.582, 4.357, 8.83], [0.354, 4.46, 6.599], [0.23, 8.663, 11.43], [4.675, 0.869, 5.114], [4.265, 4.461, 6.283], [9.604, 0.405, 11.56], [3.661, 10.243, 5.719], [2.546, 5.74, 8.999], [8.454, 5.859, 7.005], [1.415, 6.371, 12.195], [5.608, 1.663, 7.451], [8.795, 0.954, 13.928], [6.298, 7.531, 6.702], [10.19, 5.231, 20.307], [6.534, 1.724, 23.95], [9.104, 9.508, 16.074], [5.096, 1.723, 22.424], [6.103, 1.828, 18.511], [10.352, 5.218, 22.42], [6.208, 10.472, 22.137], [8.979, 5.217, 23.888], [3.682, 6.978, 21.944], [10.346, 1.722, 22.421], [2.126, 3.39, 18.237], [5.094, 8.724, 22.429], [3.68, 10.476, 21.941], [7.682, 10.471, 23.522], [8.941, 3.463, 21.936], [3.234, 7.308, 19.696], [7.684, 6.97, 23.522], [7.685, 3.468, 23.52], [2.078, 8.934, 20.14], [1.442, 5.13, 16.513], [3.723, 8.728, 23.902], [1.017, 5.251, 18.515], [4.811, 8.734, 20.304], [8.934, 6.973, 21.937], [5.72, 8.548, 18.27], [8.57, 0.143, 19.846], [1.282, 8.723, 23.949], [4.7, 6.647, 18.297], [2.432, 6.973, 23.526], [8.716, 3.505, 19.787], [6.217, 3.471, 22.128], [7.525, 1.851, 20.072], [10.059, 3.61, 18.259], [3.498, 3.421, 19.826], [0.968, 3.47, 22.129], [6.54, 5.219, 23.949], [0.76, 1.84, 18.494], [1.826, 9.836, 14.608], [2.491, 5.287, 19.945], [2.433, 3.47, 23.523], [5.824, 8.84, 16.311], [9.812, 6.511, 18.056], [0.961, 6.972, 22.136], [1.806, 7.096, 18.281], [0.959, 10.474, 22.135], [8.836, 6.795, 19.77], [2.429, 10.474, 23.526], [8.975, 8.722, 23.892], [7.288, 3.576, 18.297], [8.682, 1.028, 16.057], [3.724, 1.723, 23.898], [3.69, 3.469, 21.94], [6.128, 5.245, 18.753], [6.209, 6.973, 22.138], [1.288, 5.22, 23.949], [10.346, 8.723, 22.422], [5.1, 5.22, 22.425], [6.875, 1.15, 16.808], [7.632, 5.199, 20.184], [9.568, 8.748, 20.012], [8.931, 10.473, 21.935], [5.006, 4.977, 20.364], [4.832, 1.762, 20.319], [6.535, 8.722, 23.952], [10.093, 1.768, 20.274], [9.516, 0.577, 18.128], [1.282, 1.726, 23.95], [4.793, 3.6, 18.206], [3.33, 10.472, 19.664], [4.365, 0.901, 18.017], [3.728, 5.221, 23.894], [8.974, 1.717, 23.894], [2.906, 1.829, 15.211], [9.85, 4.682, 15.765], [0.384, 8.836, 17.869], [3.846, 7.004, 15.041], [9.796, 6.778, 14.736], [0.764, 4.053, 13.772], [1.002, 1.495, 14.087], [7.728, 7.887, 15.121], [2.232, 1.687, 20.01], [7.342, 5.572, 16.078], [7.187, 7.167, 18.659], [8.07, 3.113, 15.468], [0.044, 1.969, 16.097], [0.62, 8.241, 14.508], [1.77, 0.203, 17.896], [5.405, 3.9, 15.182], [3.362, 3.821, 16.16], [3.709, 8.971, 18.126], [3.732, 10.315, 16.138]]}, "structure_after_r2SCAN": {"cell_angstrom": [10.5, 10.5, 29.0], "elements": "Si O O Si Si Si Si O O Si Si O Si O O O O O O Si O O Si O O O O Si O Si O Si O O O O O O Si O O O Si O Si O Si Si O Si O Si Si O O Si O O O O O O O Si O Si O O O O O O O O O Hf Hf Hf O O O Hf O Hf O Hf O Hf Hf Hf O O O Hf O O Hf Hf O O Hf Hf O O O Hf O O Hf O O Hf O O O O O Hf Hf O O Hf O O Hf O O Hf Hf O O O O O O O O O O O Hf O O O O La La Hg O O La La O O O O O Hg O O La O La", "tags": "0001100000110101011101100110010111110111010011111000110111100100101010101212122222122221221121121121212111221112112121221122122221112112112111221111111111111111111", "positions_angstrom": [[0.76, 0.581, 5.742], [4.452, 4.374, 7.907], [8.65, 3.185, 6.63], [4.217, 3.519, 11.825], [9.789, 4.858, 10.358], [4.683, 7.5, 6.441], [5.706, 1.906, 5.834], [0.191, 9.733, 6.448], [2.17, 0.05, 5.089], [8.631, 1.666, 6.041], [6.111, 7.188, 10.343], [4.516, 7.233, 10.14], [9.533, 9.768, 7.591], [6.454, 10.996, 18.598], [4.379, 6.017, 5.828], [0.668, 4.245, 11.046], [1.183, 1.844, 6.667], [1.67, 0.421, 10.939], [8.475, 4.465, 11.276], [8.239, 0.363, 12.486], [5.341, 3.475, 5.569], [5.768, 10.259, 9.21], [7.034, 4.736, 12.054], [3.704, 10.429, 7.344], [3.813, 7.754, 7.797], [4.34, 10.156, 11.384], [10.111, 6.472, 10.252], [9.352, 4.511, 7.234], [2.787, 3.875, 5.931], [1.53, 4.894, 12.317], [4.206, 8.718, 5.45], [6.592, 4.759, 15.042], [10.249, 10.01, 9.074], [7.261, 5.269, 13.579], [8.121, 9.412, 13.082], [6.904, 0.627, 11.52], [7.197, 1.58, 5.291], [6.495, 8.585, 11.031], [3.261, 4.288, 8.976], [6.328, 5.971, 11.325], [8.646, 0.603, 7.284], [4.02, 3.837, 10.273], [1.56, 3.396, 6.878], [2.054, 3.38, 8.423], [3.235, 7.214, 9.195], [3.136, 4.529, 12.525], [0.824, 7.384, 10.848], [3.266, 0.813, 10.941], [1.957, 7.992, 9.809], [7.62, 7.162, 7.59], [9.89, 1.242, 5.048], [4.726, 0.668, 8.374], [5.901, 10.063, 10.832], [3.553, 2.02, 12.005], [8.622, 8.436, 7.586], [0.18, 10.211, 10.64], [7.049, 6.878, 9.064], [3.716, 1.304, 9.464], [5.833, 3.587, 12.061], [9.582, 4.357, 8.83], [0.354, 4.46, 6.599], [0.208, 8.769, 11.4], [4.675, 0.869, 5.114], [4.265, 4.461, 6.283], [9.603, 0.576, 11.495], [3.661, 10.243, 5.719], [2.593, 5.743, 9.109], [8.454, 5.859, 7.005], [1.511, 6.516, 12.047], [5.608, 1.663, 7.451], [8.507, 1.483, 13.62], [6.298, 7.531, 6.702], [9.84, 6.114, 19.776], [6.203, 2.61, 23.444], [8.843, 10.149, 15.797], [4.765, 2.609, 21.918], [5.731, 2.617, 18.06], [10.02, 6.104, 21.914], [5.877, 11.358, 21.632], [8.648, 6.103, 23.382], [3.351, 7.864, 21.439], [10.015, 2.608, 21.916], [1.702, 4.317, 17.734], [4.762, 9.61, 21.924], [3.349, 11.362, 21.436], [7.35, 11.357, 23.016], [8.609, 4.349, 21.431], [2.962, 8.121, 19.365], [7.353, 7.857, 23.017], [7.354, 4.354, 23.014], [1.836, 9.76, 19.622], [1.387, 6.14, 15.922], [3.392, 9.614, 23.396], [0.649, 6.144, 18.114], [4.529, 9.498, 19.761], [8.603, 7.859, 21.432], [5.439, 9.407, 17.864], [8.201, 1.006, 19.421], [0.951, 9.609, 23.444], [4.336, 7.502, 17.768], [2.1, 7.859, 23.021], [8.338, 4.341, 19.318], [5.886, 4.357, 21.623], [7.151, 2.692, 19.649], [9.684, 4.523, 17.713], [3.149, 4.347, 19.354], [0.636, 4.356, 21.623], [6.209, 6.105, 23.444], [0.378, 2.724, 18.062], [1.627, 10.089, 14.618], [2.085, 6.143, 19.541], [2.102, 4.357, 23.018], [5.553, 9.387, 15.808], [9.522, 7.439, 17.566], [0.629, 7.859, 21.63], [1.567, 7.924, 17.846], [0.627, 11.36, 21.63], [8.503, 7.681, 19.274], [2.098, 11.36, 23.02], [8.644, 9.609, 23.387], [6.876, 4.296, 17.864], [8.291, 1.633, 15.745], [3.393, 2.609, 23.393], [3.358, 4.355, 21.435], [5.839, 6.041, 18.15], [5.878, 7.86, 21.633], [0.956, 6.106, 23.444], [10.014, 9.61, 21.916], [4.769, 6.106, 21.92], [6.391, 1.73, 16.309], [7.285, 6.065, 19.585], [9.208, 9.629, 19.508], [8.6, 11.36, 21.43], [4.638, 5.936, 19.809], [4.458, 2.609, 19.753], [6.204, 9.608, 23.447], [9.718, 2.652, 19.77], [9.095, 1.472, 17.671], [0.951, 2.612, 23.445], [4.403, 4.505, 17.695], [2.938, 11.45, 19.109], [3.896, 1.93, 17.394], [3.397, 6.108, 23.389], [8.643, 2.604, 23.389], [2.606, 2.276, 14.652], [9.716, 5.041, 15.257], [0.146, 9.754, 17.464], [2.899, 7.642, 16.101], [9.498, 7.106, 14.26], [0.826, 4.317, 13.625], [0.667, 1.705, 13.794], [7.562, 8.342, 15.086], [1.872, 2.644, 19.548], [6.652, 6.097, 15.964], [6.88, 8.031, 18.075], [7.782, 3.709, 15.388], [-0.246, 2.596, 15.671], [0.385, 8.54, 14.322], [1.406, 1.106, 17.615], [5.123, 4.236, 14.849], [3.012, 4.198, 15.686], [3.459, 9.911, 17.515], [3.857, 11.069, 15.519]]}, "run_times": ["melt and quench of 2 cells with the learned potential PET-MAD, 64 runs (163 atoms): 2,840 to 6,545 s each on 4 vCPUs (AMD EPYC, Intel Xeon).", "r²SCAN relaxation, 112 runs (163 atoms): 130 to 1,193 s each on 16 vCPUs (AMD EPYC, Intel Xeon).", "HSE06 single point, 4 runs (163 atoms): 837 to 1,008 s each on 16 vCPUs (Intel Xeon)."]}